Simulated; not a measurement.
{"material": "amorphous SiO₂/largely crystalline HfO₂ with an oxide layer of 75% Mo and 25% Tc", "family": "dipole layers between amorphous silica and largely crystalline hafnia", "design": {"dopant": "Tc", "codopant": "Mo", "share": 75}, "added_cations_1e14_per_cm2": {"Mo": 5.44, "Tc": 1.81}, "method": "Learned potentials made this structure. NEP89 quenched the two films, and PET-MAD relaxed them, and then, with every mass set to 25 u, melted the middle of the stack at 5000 K, held it at 3200 K for 4.5 ps, cooled it to 1400 K in 9 ps and then to 100 K, and relaxed it. r²SCAN at 500 eV (PAW, Γ point, dipole correction) then relaxed it for up to 12 steps, towards 0.12 eV/Å. Atoms tagged 0 stayed where the potentials put them, and those tagged 2 moved as one body. The undoped stacks' and crystalline oxides' values were calculated beforehand in the DFT code, with the same PAW files. A threshold shift is the vacuum step of a blank, which is the same stack with a layer of HfO₂, less this stack's. In trials with Tc alone, no chain of bonds joined the silica to the hafnia in 8 of 11 cells. The shift of such a cell is that of two separate faces with the oxide between them, and not of a bonded gate stack.", "check_against_measurements": "This method missed its check: for six elements, differences between mean shifts were 0.32 V off, where 0.25 was allowed and predicting no change gives 0.44. That supports a large change's direction, and not its size. The other quantities are unchecked. No measured shift was compared for Mo. No measured shift was compared for Tc.", "limits": "There is no silicon channel, gate metal or fixed charge, and the layer was put at the interface by hand. The potentials have no explicit long-range electrostatics. PET-MAD's energies favour large dipoles more than r²SCAN's do, so it probably exaggerates differences between layers. The slab's free faces can set its gap. The melt's height is fixed by an assumed volume for each oxide, which the added thickness mostly repeats.", "note": "This is one small glass. Its step scatters from glass to glass by 0.6 to 1.2 V, depending on the layer, so only the mean of many is a prediction. A state's shares are as the DFT code divides it among the atoms, and another division would give other shares.", "zero_of_the_shifts": "The blank only adds HfO₂ to HfO₂, which should shift nothing, yet its vacuum step lies 0.26 ± 0.05 V from that of the stack with no layer, for an unknown cause. So the zero of these shifts is unsure by about that much, and those from the blank were mostly more negative than the measured ones.", "r2SCAN": {"vacuum_step_hafnia_less_silica_eV": -1.339, "slab_gap_eV": 2.162, "highest_filled_state_shares": {"O": 0.95, "Si": 0.0, "Hf": 0.04, "Mo": 0.0, "Tc": 0.0}, "lowest_empty_state_shares": {"O": 0.48, "Si": 0.0, "Hf": 0.02, "Mo": 0.09, "Tc": 0.41}, "threshold_shift_V": 0.565, "largest_force_left_eV_per_angstrom": 0.319, "dopants": {"Mo": {"effective_coordination_number": 4.24, "oxygen_bond_angstrom": 1.813, "share_of_its_oxygens_on_Si": 0.08, "share_of_its_oxygens_on_Hf": 0.58}, "Tc": {"effective_coordination_number": 3.93, "oxygen_bond_angstrom": 1.715, "share_of_its_oxygens_on_Si": 0.0, "share_of_its_oxygens_on_Hf": 0.38}}, "Si_O_Si_bridges": 47, "oxygens_on_one_Si": 2, "O_O_bonds": 0}, "structure_from_the_learned_potentials": {"cell_angstrom": [10.5, 10.5, 31.0], "elements": "O O O O O O Si O O O O Si O Si O O O O O O Si Si O O O Si O O Si Si O O Si O O O Si Si O O O Si O Si O Si O O O O O Si Si Si O O Si Si O Si O Si O Si O O O Si O O O Si O O O Hf O O O Hf Hf Hf O O O Hf Hf O O O O O O O O O O O Hf O O Hf O Hf O Hf O O Hf Hf O O Hf O O Hf Hf Hf O O O O O Hf Hf Hf O O O O O O Hf O O O Hf Hf O O Hf Hf O O O O O O O O O O O O O Mo Tc Mo Mo O Mo Mo O O O O O O O O O O O O O Mo Tc", "tags": "100011010110110101000100011010111101001101001011100110001101101100100010121122221211212212122221111112212112212121122112222121111212211211122212111111111111111111111111111111111", "positions_angstrom": [[0.304, 5.192, 12.456], [0.661, 9.747, 8.044], [6.392, 0.08, 5.78], [7.056, 6.276, 7.669], [9.575, 1.11, 11.761], [6.698, 4.339, 9.594], [3.548, 4.322, 8.291], [1.569, 10.398, 12.408], [1.014, 5.761, 5.422], [1.946, 8.968, 10.287], [2.316, 1.39, 20.25], [2.032, 4.522, 5.72], [6.452, 7.612, 12.852], [7.33, 9.077, 9.63], [0.21, 8.219, 5.926], [8.752, 2.029, 9.316], [8.786, 9.761, 6.769], [3.712, 5.316, 9.519], [6.623, 9.384, 8.194], [3.448, 2.837, 8.939], [7.683, 5.137, 8.6], [5.239, 7.894, 11.763], [4.848, 4.446, 7.322], [6.923, 8.059, 5.844], [3.56, 4.6, 5.069], [9.757, 6.932, 9.208], [5.106, 3.905, 11.486], [0.083, 6.417, 7.833], [1.608, 10.185, 9.293], [8.781, 2.547, 7.794], [8.76, 8.268, 9.303], [4.561, 6.457, 11.583], [2.248, 8.974, 11.889], [3.902, 8.839, 12.106], [0.452, 0.403, 5.666], [1.138, 2.561, 12.289], [10.4, 6.648, 6.223], [6.131, 1.59, 6.347], [0.352, 6.894, 10.367], [7.974, 6.244, 14.48], [1.228, 3.154, 5.272], [0.168, 6.747, 11.969], [7.602, 1.926, 6.906], [0.953, 1.858, 6.233], [9.124, 7.153, 12.346], [5.069, 4.354, 5.715], [8.735, 5.765, 9.626], [6.126, 8.345, 10.462], [7.37, 2.518, 11.431], [2.431, 1.623, 6.842], [10.278, 2.245, 7.287], [0.702, 1.118, 11.702], [8.337, 1.388, 10.748], [3.51, 1.493, 8.034], [5.62, 2.829, 5.395], [5.017, 1.381, 7.5], [7.702, 6.552, 12.887], [6.696, 3.972, 11.193], [8.871, 6.285, 5.736], [4.023, 5.046, 11.089], [0.969, 0.935, 10.101], [7.275, 6.494, 6.078], [7.351, 5.151, 12.118], [1.478, 4.08, 12.703], [2.263, 4.556, 7.332], [8.531, 4.134, 7.662], [7.644, 10.454, 10.429], [10.399, 9.663, 6.599], [6.222, 5.468, 5.323], [3.064, 0.186, 8.843], [1.36, 7.736, 12.504], [7.186, 9.444, 6.659], [9.288, 9.56, 20.209], [3.971, 10.221, 25.919], [2.55, 6.783, 20.004], [9.308, 7.995, 21.78], [9.207, 2.574, 23.918], [7.467, 7.78, 25.874], [7.473, 10.223, 25.922], [5.718, 3.822, 25.502], [5.677, 2.835, 21.828], [7.47, 1.163, 24.396], [0.252, 1.498, 18.59], [5.879, 4.225, 20.352], [3.968, 2.528, 25.869], [8.884, 8.473, 18.383], [3.973, 6.408, 24.396], [9.22, 0.044, 24.108], [3.846, 4.437, 18.633], [3.967, 4.971, 25.927], [8.679, 7.064, 20.022], [2.213, 2.568, 23.916], [0.473, 4.968, 25.931], [9.215, 7.822, 23.916], [5.722, 0.045, 24.104], [9.249, 1.528, 20.638], [8.949, 9.697, 13.801], [2.267, 9.388, 20.072], [4.127, 5.467, 20.429], [0.452, 6.729, 22.229], [6.892, 7.873, 17.747], [5.722, 9.073, 25.494], [5.716, 2.571, 23.913], [2.245, 8.056, 18.351], [7.468, 4.972, 25.931], [0.573, 0.132, 20.578], [3.766, 3.952, 21.716], [0.463, 2.526, 25.872], [9.217, 3.822, 25.506], [5.698, 8.063, 21.829], [5.722, 5.292, 24.112], [5.754, 6.694, 20.327], [7.47, 6.411, 24.401], [3.964, 6.626, 22.231], [7.414, 10.155, 18.632], [2.224, 9.07, 25.494], [0.474, 6.405, 24.399], [7.474, 0.178, 20.655], [2.238, 6.5, 17.003], [2.229, 7.817, 23.909], [7.462, 2.529, 25.874], [3.977, 7.778, 25.867], [9.221, 5.295, 24.119], [2.192, 7.898, 21.757], [3.97, 1.159, 24.394], [7.463, 5.492, 20.644], [5.729, 9.365, 20.205], [7.505, 6.664, 22.286], [0.734, 1.211, 22.255], [0.478, 7.776, 25.866], [7.484, 9.205, 22.025], [2.222, 5.29, 24.109], [9.221, 9.074, 25.499], [3.009, 6.806, 14.385], [0.541, 9.163, 21.937], [0.471, 10.217, 25.925], [2.13, 2.723, 21.808], [4.012, 0.179, 20.572], [3.927, 1.482, 22.255], [2.218, 0.042, 24.105], [0.469, 1.158, 24.399], [2.219, 3.821, 25.502], [8.924, 4.065, 20.231], [5.723, 7.82, 23.909], [5.768, 1.396, 20.48], [0.187, 3.666, 22.098], [3.946, 9.165, 21.984], [3.578, 1.032, 15.087], [1.551, 3.72, 19.89], [5.195, 2.284, 16.935], [0.099, 0.956, 15.173], [8.932, 4.08, 16.072], [2.668, 4.606, 11.778], [7.483, 1.57, 22.281], [9.082, 6.613, 17.274], [2.352, 5.663, 15.388], [9.965, 9.883, 15.138], [9.197, 5.71, 15.774], [9.081, 3.021, 21.713], [7.545, 4.033, 22.228], [3.794, 0.525, 16.68], [4.915, 3.99, 17.244], [0.384, 5.967, 15.207], [0.727, 8.761, 15.041], [4.36, 8.112, 18.304], [1.925, 4.169, 14.265], [6.399, 4.787, 17.44], [3.965, 4.721, 15.855], [0.362, 8.452, 18.411], [9.029, 9.52, 16.622], [0.809, 3.895, 17.305], [2.6, 9.744, 16.982], [2.747, 2.081, 17.553], [5.363, 9.927, 16.451], [4.452, 0.27, 18.584], [5.778, 9.186, 18.108], [1.388, 2.778, 18.413]]}, "structure_after_r2SCAN": {"cell_angstrom": [10.5, 10.5, 31.0], "elements": "O O O O O O Si O O O O Si O Si O O O O O O Si Si O O O Si O O Si Si O O Si O O O Si Si O O O Si O Si O Si O O O O O Si Si Si O O Si Si O Si O Si O Si O O O Si O O O Si O O O Hf O O O Hf Hf Hf O O O Hf Hf O O O O O O O O O O O Hf O O Hf O Hf O Hf O O Hf Hf O O Hf O O Hf Hf Hf O O O O O Hf Hf Hf O O O O O O Hf O O O Hf Hf O O Hf Hf O O O O O O O O O O O O O Mo Tc Mo Mo O Mo Mo O O O O O O O O O O O O O Mo Tc", "tags": "100011010110110101000100011010111101001101001011100110001101101100100010121122221211212212122221111112212112212121122112222121111212211211122212111111111111111111111111111111111", "positions_angstrom": [[0.285, 5.231, 12.484], [0.661, 9.747, 8.044], [6.392, 0.08, 5.78], [7.056, 6.276, 7.669], [9.544, 1.052, 11.749], [6.685, 4.347, 9.587], [3.548, 4.322, 8.291], [1.553, 10.423, 12.391], [1.014, 5.761, 5.422], [1.942, 8.966, 10.292], [1.757, 0.494, 20.718], [2.032, 4.522, 5.72], [6.427, 7.604, 12.859], [7.314, 9.07, 9.629], [0.21, 8.219, 5.926], [8.745, 2.024, 9.317], [8.786, 9.761, 6.769], [3.655, 5.293, 9.55], [6.623, 9.384, 8.194], [3.448, 2.837, 8.939], [7.683, 5.137, 8.6], [5.222, 7.899, 11.766], [4.848, 4.446, 7.322], [6.923, 8.059, 5.844], [3.56, 4.6, 5.069], [9.753, 6.93, 9.213], [5.097, 3.912, 11.488], [0.083, 6.417, 7.833], [1.61, 10.176, 9.284], [8.781, 2.547, 7.794], [8.742, 8.26, 9.31], [4.537, 6.468, 11.584], [2.238, 8.99, 11.894], [3.89, 8.848, 12.118], [0.452, 0.403, 5.666], [1.062, 2.59, 12.163], [10.4, 6.648, 6.223], [6.131, 1.59, 6.347], [0.321, 6.92, 10.4], [7.901, 6.185, 14.491], [1.228, 3.154, 5.272], [0.146, 6.789, 12.006], [7.602, 1.926, 6.906], [0.953, 1.858, 6.233], [9.101, 7.185, 12.404], [5.069, 4.354, 5.715], [8.741, 5.755, 9.627], [6.115, 8.332, 10.464], [7.361, 2.522, 11.428], [2.431, 1.623, 6.842], [10.278, 2.245, 7.287], [0.668, 1.108, 11.656], [8.31, 1.379, 10.739], [3.51, 1.493, 8.034], [5.62, 2.829, 5.395], [5.017, 1.381, 7.5], [7.674, 6.549, 12.899], [6.684, 3.978, 11.182], [8.871, 6.285, 5.736], [3.998, 5.047, 11.119], [0.944, 0.924, 10.066], [7.275, 6.494, 6.078], [7.347, 5.161, 12.098], [1.412, 4.069, 12.686], [2.263, 4.556, 7.332], [8.531, 4.134, 7.662], [7.603, 10.454, 10.427], [10.399, 9.663, 6.599], [6.222, 5.468, 5.323], [3.064, 0.186, 8.843], [1.359, 7.759, 12.54], [7.186, 9.444, 6.659], [8.748, 8.656, 20.628], [3.437, 9.369, 26.355], [2.008, 5.89, 20.45], [8.77, 7.112, 22.198], [8.673, 1.722, 24.353], [6.933, 6.929, 26.309], [6.939, 9.372, 26.357], [5.184, 2.97, 25.937], [5.132, 1.96, 22.266], [6.936, 0.312, 24.832], [-0.33, 0.39, 19.084], [5.357, 3.358, 20.81], [3.435, 1.676, 26.304], [8.344, 7.586, 18.77], [3.439, 5.556, 24.831], [8.686, -0.808, 24.543], [3.417, 3.696, 18.97], [3.434, 4.12, 26.363], [8.148, 6.162, 20.416], [1.679, 1.716, 24.352], [-0.06, 4.116, 26.367], [8.681, 6.97, 24.352], [5.188, -0.807, 24.54], [8.702, 0.628, 21.111], [8.327, 9.829, 14.432], [1.701, 8.49, 20.518], [3.614, 4.615, 20.842], [-0.084, 5.858, 22.657], [6.335, 7.024, 18.147], [5.189, 8.221, 25.929], [5.182, 1.72, 24.349], [1.695, 7.164, 18.809], [6.934, 4.121, 26.367], [0.02, -0.745, 21.039], [3.191, 3.088, 22.08], [-0.07, 1.674, 26.308], [8.683, 2.971, 25.942], [5.159, 7.203, 22.259], [5.188, 4.44, 24.547], [5.244, 5.829, 20.761], [6.936, 5.56, 24.837], [3.448, 5.762, 22.659], [6.859, 9.304, 19.045], [1.69, 8.218, 25.93], [-0.06, 5.554, 24.835], [6.946, -0.696, 21.082], [1.834, 5.677, 17.403], [1.695, 6.965, 24.345], [6.929, 1.678, 26.31], [3.443, 6.927, 26.303], [8.688, 4.444, 24.555], [1.652, 7.027, 22.192], [3.436, 0.307, 24.83], [6.948, 4.606, 21.094], [5.202, 8.505, 20.637], [6.995, 5.792, 22.718], [0.172, 0.363, 22.708], [-0.055, 6.924, 26.302], [6.953, 8.338, 22.456], [1.688, 4.438, 24.545], [8.687, 8.223, 25.935], [2.804, 6.494, 14.917], [-0.009, 8.288, 22.397], [-0.062, 9.365, 26.36], [1.568, 1.863, 22.231], [3.466, -0.678, 20.997], [3.392, 0.636, 22.69], [1.684, -0.81, 24.541], [-0.065, 0.306, 24.834], [1.686, 2.97, 25.937], [8.374, 3.154, 20.678], [5.189, 6.969, 24.345], [5.233, 0.523, 20.93], [-0.342, 2.827, 22.546], [3.41, 8.304, 22.411], [2.938, 0.115, 15.509], [0.942, 2.775, 20.207], [4.512, 1.447, 17.279], [-0.285, 0.355, 16.182], [8.486, 3.693, 15.72], [2.685, 4.622, 11.904], [6.935, 0.71, 22.717], [8.537, 5.873, 17.443], [2.094, 5.189, 15.663], [9.413, 9.452, 15.668], [8.874, 5.32, 15.807], [8.552, 2.139, 22.176], [7.03, 3.157, 22.703], [3.205, -0.33, 17.111], [4.403, 3.185, 17.555], [0.136, 5.514, 15.509], [0.035, 8.324, 15.072], [3.795, 7.316, 18.799], [1.72, 3.956, 14.281], [5.966, 3.797, 17.746], [3.567, 4.055, 16.153], [-0.189, 7.524, 18.804], [8.535, 8.69, 17.029], [-0.186, 2.816, 17.766], [2.024, 8.887, 17.457], [2.053, 1.266, 17.921], [4.751, 9.053, 16.88], [3.901, -0.543, 19.013], [5.236, 8.341, 18.536], [0.633, 1.794, 18.788]]}, "run_times": ["melt and quench of 2 cells with the learned potential PET-MAD, 64 runs (177 atoms): 2,484 to 8,202 s each on 4 vCPUs (AMD EPYC, Intel Xeon).", "r²SCAN relaxation, 128 runs (177 atoms): 149 to 1,150 s each on 16 vCPUs (AMD EPYC, Intel Xeon).", "HSE06 single point, 4 runs (177 atoms): 838 to 1,922 s each on 16 vCPUs (AMD EPYC, Intel Xeon)."]}